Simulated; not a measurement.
{"fragment": "CH3C(CH2)CH3", "formula": "C4H8", "face": "Al₃Sc(111)", "about": "Part of a network of reactions for the thermal atomic layer deposition of Al3Sc on itself. The slab was cut from the crystal at rev-vdW-DF2's lattice (a = 4.094 Å), and is 7.3 Å thick, with its lowest 50% of atoms held and Al and Sc outermost. In rev-vdW-DF2 it had the lowest surface energy of 9 endings of 5 low-index faces that aren't polar, each in its smallest cell, at chemical potentials midway between those of the film's equilibria with its two neighbouring solids. In rev-vdW-DF2's tests of this slab with Cl, CO and an adatom, a finer k-mesh than the energies' moved an energy of adsorption by up to 0.03 eV (2.3%), a wider cell (where the site was the same) by 0.04 eV (2.8%), and more held layers by 0.11 eV (7.6%), where the percentages are of those energies' mean size.", "method": "Plane-wave PAW DFT. rev-vdW-DF2 made the structures and vibrations, from starts that learned potentials proposed, and r²SCAN+rVV10, optB88-vdW and RPBE are single points on those structures. optB88-vdW is close kin to rev-vdW-DF2, so their agreement shows little, and RPBE has no dispersion, so it binds large fragments too weakly. A star marks what is adsorbed. Each fragment is alone in its cell on a clean face, where a film that grows is crowded and rough. Energies are electronic, with no zero-point energy unless they say so. The slab is Al48Sc16, with its lowest 32 atoms held, in a cell of 1.16 nm² by 25 Å, with a dipole correction. Its k-mesh is 2×2 shifted for structures and 3×3 shifted for energies, which are extrapolated from a Gaussian smearing of 0.2 eV. Each energy had a search for lower electronic states. rev-vdW-DF2's also tested for a magnet, and the other methods have spin only where it found one. Free molecules and solids were relaxed in rev-vdW-DF2 too, in cells and meshes of their own, and each method has one cutoff for them and the slab. Atoms count as bonded within 1.22 times the sum of their covalent radii plus 0.1 Å, and hollows of different stacking aren't told apart. Wavenumbers are with the slab held still, so by the reduced mass the stretch of a bond to one of its atoms is too low, by up to about half where that atom is much the lighter.", "search": "The learned potential PET-MAD relaxed 112 starts, which were made by docking it at random sites. It then tried 64 changes to the lowest. Another learned potential relaxed 144 more starts. DFT relaxed 5 of the proposed structures.", "known_errors": ["Against 9 binding energies of H, O and small molecules on Ru, Rh and Ir, derived from measurements, the mean absolute error was 0.33 eV (29% of the mean size) in rev-vdW-DF2, 0.49 (43%) in r²SCAN+rVV10, 0.33 (29%) in optB88-vdW and 0.29 (25%) in RPBE. In rev-vdW-DF2, all of them were too strong. RPBE's error is mostly that of NH₃ and two alkanes, which it binds too weakly or not at all. In rev-vdW-DF2, 7 differences between them of over 0.2 eV (0.61 on average) were 25% off, and 100% had the right sign. So rev-vdW-DF2 missed our pass mark (0.2 eV and 25%, with differences under 50% off and 85% right in sign). Trends between faces are barely tested. No measured case had a halogen, a precursor or a large ligand, or was on Mo or a compound.", "A random 75 early fragments were searched again, about three times as hard and from another seed. In rev-vdW-DF2 that found a state over 0.1 eV lower (3% of a mean formation energy) in 6 of them, by at most 0.8 eV. The larger ones among them had had about 50 to 65 starts on PET-MAD, where later ones have 112."], "adsorption_energy_eV": {"reaction": "CH3C(CH2)CH3(g) → CH3C(CH2)CH3*", "rev-vdW-DF2": -0.63, "r²SCAN+rVV10": -0.67, "optB88-vdW": -0.69, "RPBE": 0.06, "range": "0.75 eV, 146% of their mean size (0.06 eV without RPBE)", "signs": "differ, but only by RPBE's"}, "formation_energy_eV": {"reaction": "4 CH4(g) → CH3C(CH2)CH3* + 4 H2(g)", "rev-vdW-DF2": 2.66, "r²SCAN+rVV10": 3.03, "optB88-vdW": 2.58, "RPBE": 3.74, "range": "1.16 eV, 39% of their mean size (0.45 eV without RPBE)", "signs": "agree"}, "desorption": {"about": "Whole, by detailed balance with an ideal gas, assuming that every collision sticks with no barrier, on 15 sites a nm². It may react sooner. The adsorbate's atoms vibrate harmonically on a rigid slab, with imaginary modes and those under 50 cm⁻¹ raised to that, which understates the entropy of what is loosely bound.", "°C": [200, 300, 400], "rev-vdW-DF2_zero_point_change_on_adsorbing_eV": 0.02, "free_energy_of_adsorption_at_10_Pa_eV": {"rev-vdW-DF2": [0.54, 0.78, 1.01], "r²SCAN+rVV10": [0.5, 0.74, 0.97], "optB88-vdW": [0.49, 0.72, 0.95]}, "log10_rate_constant_per_s": {"rev-vdW-DF2": [9.8, 10.8, 11.5], "r²SCAN+rVV10": [9.4, 10.5, 11.2], "optB88-vdW": [9.2, 10.3, 11.1], "range": [0.6, 0.5, 0.4]}, "unbound_at_this_structure_or_too_weakly_bound_for_a_rate_in": ["RPBE"]}, "in_rev-vdW-DF2": {"bonded": "no bond to the slab", "bonds_to_the_slab_Å": "none, and the nearest contact is 2.82 Å", "own_bonds_Å": {"C1–C4": 1.35, "C4–C5": 1.5, "C4–C9": 1.5}, "bader_charge_e": -0.08, "bader_charges_e": {"C1": -0.17, "C4": -0.03, "C5": 0.01, "C9": 0.01}, "work_function_eV": {"clean": 4.43, "with_it": 3.92}, "largest_move_of_a_slab_atom_Å": 0.16, "wavenumbers_cm-1": "36 39 56 84 118 157 195 231 380 419 421 689 801 837 925 951 976 1042 1054 1263 1352 1356 1374 1405 1420 1425 1441 1605 2914 2920 2961 2966 3016 3017 3024 3112", "poses_and_their_eV_above_it_on_the_structures_mesh": [["no bond to the slab", 0.0], ["C to 1 Al and 1 Sc (×2)", 0.14]], "structure_Å": "C1 0.00 0.00 2.76; H2 0.48 -0.98 2.67; H3 -1.09 0.02 2.69; C4 0.70 1.10 3.14; C5 2.17 1.04 3.42; H6 2.62 0.08 3.13; H7 2.34 1.19 4.50; H8 2.71 1.85 2.90; C9 0.03 2.40 3.45; H10 0.11 2.59 4.53; H11 -1.04 2.40 3.18; H12 0.52 3.24 2.94"}, "run_times": ["a search for a fragment's poses with the learned potential PET-MAD (76 atoms): 598 s on 16 vCPUs (Intel Xeon).", "relaxations with a learned potential, and not DFT (76 atoms): 22 s on one shared H100.", "rev-vdW-DF2 relaxation of a slab, 6 runs (64 to 76 atoms): 17 to 159 s each on 16 vCPUs (AMD EPYC, Intel Xeon).", "rev-vdW-DF2 single point on a slab, with a search for lower electronic states, 3 runs (64 to 76 atoms): 14 to 150 s each on 16 vCPUs (AMD EPYC).", "r²SCAN+rVV10 single point on a slab, with a search for lower electronic states, 2 runs (64 to 76 atoms): 59 to 219 s each on 16 vCPUs (AMD EPYC, Intel Xeon).", "optB88-vdW single point on a slab, with a search for lower electronic states, 2 runs (64 to 76 atoms): 23 to 110 s each on 16 vCPUs (AMD EPYC, Intel Xeon).", "RPBE single point on a slab, with a search for lower electronic states, 2 runs (64 to 76 atoms): 12 to 69 s each on 16 vCPUs (AMD EPYC, Intel Xeon).", "rev-vdW-DF2 force constants of an adsorbate by finite differences in the DFT code, 2 runs (76 atoms): 317 to 354 s each on 16 vCPUs (AMD EPYC)."]}